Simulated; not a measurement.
{"formula": "RhBi", "space_group": "P6_3/mmc", "property": "relaxed structure and formation energy", "method": {"name": "r²SCAN", "program": "dft", "known_error": "On compounds other than oxides and halides in our tests, it missed measured formation enthalpies by 0.06 eV per atom and volumes by 1.6% on average."}, "notes": ["A learned potential took the relaxation's first steps, and DFT finished it. No distortion of lower symmetry was looked for, except any that an order of spins or orbitals brings, so the crystal may be unstable against one.", "The values with spin–orbit coupling rest on a further run, with no atom moved. All the others leave it out. In our tests on four compounds of Pb, formation energies lay 0.12 eV per atom below measured enthalpies on average without the coupling, and 0.03 below with it.", "The hull is built from a list of measured and predicted phases of these elements, in the same method. Most of those were relaxed by a learned potential and then loosely by DFT, which in a few left the potential's cell as it was.", "In our tests the cohesive energies of 22 transition metals missed by 0.4 eV per atom on average, and a compound carries its elements' errors in proportion.", "Without spin–orbit coupling, which lowers free atoms of Tl, Pb, Bi and Po, the cohesive energy is too high.", "The states at the Fermi level are averaged over about 0.1 eV.", "The formation energy is relative to fcc Rh and rhombohedral Bi."], "values": {"formation_energy_eV_per_atom": -0.192, "energy_above_hull_meV_per_atom": 0, "cohesive_energy_eV_per_atom": 4.05, "band_gap_eV": 0.0, "states_at_fermi_level_per_eV_per_atom": 0.59, "unenhanced_sommerfeld_coefficient_mJ_per_K2_per_mol_of_atoms": 1.39, "density_g_per_cm3": 12.32, "volume_Å3_per_atom": 21.02, "magnetic_order": "none", "formation_energy_with_spin_orbit_eV_per_atom": -0.117, "band_gap_with_spin_orbit_eV": 0.0, "states_at_fermi_level_with_spin_orbit_per_eV_per_atom": 0.62, "dimensions_of_bonding": 3, "is_polar": false, "nearest_neighbours_Å": {"Rh–Bi": 2.78}, "neighbours": {"Rh": "6 Bi at 2.78 Å and 2 Rh at 2.85 Å", "Bi": "6 Rh at 2.78 Å"}, "shortest_distances_of_other_pairs_Å": {"Bi–Bi": 3.71}, "lowest_mixture_of_other_formulas": [{"formula": "RhBi2", "space_group": "P2_1/c", "share_of_atoms": 0.75, "formation_energy_eV_per_atom": -0.22, "structure_is_from": "the Materials Project"}, {"formula": "Rh", "share_of_atoms": 0.25}], "energy_above_that_mixture_meV_per_atom": -27}, "measured": ["Measured at an unlisted temperature: a = 4.094 Å and c = 5.663 Å (Wyckoff, Crystal Structures, volume 1, 1963; COD 9008914). The relaxed volume is 2.3% larger.", "Measured: band gap 0 eV (B8_1, a metal, no gap).", "Measured: density 12.65 g/cm³ (pycnometric).", "Measured: density 12.5 g/cm³ (X-ray).", "Measured: volume 20.55 Å³/atom (diffraction)."], "structure": {"cell": {"a": 4.13, "c": 5.691}, "sites": [["Rh", "2a", 0, 0, 0], ["Bi", "2c", "1/3", "2/3", 0.25]], "relaxed_in": "r²SCAN", "before_relaxation": {"source": "a measured one from the Crystallography Open Database", "space_group": "P6_3/mmc", "cell": {"a": 4.094, "c": 5.663}, "sites": [["Rh", "2a", 0, 0, 0], ["Bi", "2c", "1/3", "2/3", 0.25]]}}, "notes_on_the_results": {"notes": ["Another structure of this formula, one built by analogy with a form of RhSb, in space group Pnma, is level with the crystal, and has nearly the same volume.", "The relaxed crystal is itself among the listed phases, one from the Materials Project, and the Materials Project or the COD lists a sample in its space group.", "No lower state came from starting with parallel spins."]}, "run_times": {"relaxation_and_ground_state": ["r²SCAN single point, 4 runs (4 atoms): from 3 s (486 k-points, light settings) to 16 s (486 k-points, spin-polarised, light settings) on 4 vCPUs (Intel Xeon), summing to 37 s.", "r²SCAN relaxation (4 atoms, 567 k-points, 6 steps): 28 s on 4 vCPUs (Intel Xeon).", "r²SCAN relaxation (4 atoms, 3,072 k-points, 4 steps): 13 s on 16 vCPUs (Intel Xeon).", "r²SCAN single point with band energies (4 atoms, 700 k-points, bands at 218 k-points): 14 s on 4 vCPUs (Intel Xeon).", "r²SCAN single point with density of states (4 atoms, 1,960 k-points): 11 s on 4 vCPUs (AMD EPYC).", "r²SCAN+SOC single point with density of states (4 atoms, 1,960 k-points): 76 s on 4 vCPUs (AMD EPYC).", "Together these used 15 vCPU-minutes."]}}